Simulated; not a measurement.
{"formula": "LaNi4Al", "space_group": "Cmmm", "property": "Bader charges", "method": {"name": "r²SCAN, with Bader's analysis of the density", "program": "our DFT code", "known_error": "In our tests on over 100 crystals, our DFT code's and VASP's mean charges of an element differed by 0.01 e in the median, and by about 0.3 e at most, in perchlorates, where our DFT code's match a calculation with all the electrons."}, "notes": ["A Bader charge is not an oxidation state: in a salt it's usually smaller, and in an alloy it also counts how the atoms share the space.", "Our own script averages the atoms' charges, and gives any maximum of the density on a bond between two like atoms of a non-metal or metalloid to those atoms.", "Electrons between the atoms, as in an electride, count as an atom's unless the density has a maximum there."], "caution": "The crystal's structure or ground state is in some doubt; see the notes after the results.", "values": {"mean_charges_e": {"La": 1.4, "Ni": -0.75, "Al": 1.59}, "mean_basin_volumes_Å3": {"La": 19.7, "Ni": 15.1, "Al": 7.8}}, "structure": {"cell": {"a": 5.155, "b": 8.471, "c": 4.024}, "sites": [["La", "2a", 0, 0, 0], ["Ni", "4f", 0.25, 0.25, 0.5], ["Ni", "4i", 0, 0.3307, 0], ["Al", "2c", 0.5, 0, 0.5]], "relaxed_in": "r²SCAN", "starting_structure": "a calculated one from the Materials Project"}, "ground_state": {"method": "r²SCAN", "program": "our DFT code", "energy_above_hull_meV_per_atom": 0, "magnetic_order": "none"}, "notes_on_the_results": {"notes": ["The remaining notes are on the crystal's structure and ground state.", "Learned potentials relaxed some other structures of this formula and put them higher, and DFT didn't calculate them, so one may still be lower."]}, "run_times": {"this_property": ["Our DFT code, r²SCAN single point with Bader charges (6 atoms, 960 k-points): 32 s on 4 vCPUs (AMD EPYC)."]}}